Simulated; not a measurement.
{"formula": "PbHfS3", "space_group": "Pnma", "property": "infrared spectrum", "method": {"name": "r²SCAN, from the harmonic vibrations at Γ and the Born charges", "program": "dft", "known_error": "In our tests of r²SCAN on 200 measured infrared and Raman lines of 41 crystals, half of the frequencies were within 1.6% and nine in ten within 7%, soft ones worst, but no intensity was compared with a measurement."}, "notes": ["By symmetry, the optical modes are 10Ag + 5B1g + 10B2g + 5B3g, seen in Raman spectra alone; 9B1u + 4B2u + 9B3u, seen in infrared spectra alone; and 5Au, seen in neither.", "Only a few kinds of bond are examined in naming a mode's motion, so it may also stretch others.", "The lines are at their harmonic, transverse frequencies. Stability away from Γ wasn't calculated. Intensities are areas, averaged over directions and for a mole of the formula as it's written. A relative one has the largest as 100, and is null where symmetry forbids the line. Brackets give the direction of the field that is absorbed. Only the main shares of the kinetic energy are given.", "The values leave out spin–orbit coupling."], "caution": "The crystal's structure or ground state is in some doubt; see the notes after the results.", "values": {"infrared_active_lines": 22, "strongest_line_cm-1": 152, "its_intensity_km_per_mol": 1209, "total_intensity_km_per_mol": 2674, "highest_polar_longitudinal_frequency_cm-1": 334, "lines": [{"frequency_cm-1": 24, "symmetry": "Au", "relative_intensity": null, "raman_active": false, "kinetic_energy": "Pb 45%, Hf 38%, S 17%"}, {"frequency_cm-1": 25, "symmetry": "B1u (∥ c)", "relative_intensity": 0, "raman_active": false, "kinetic_energy": "Pb 43%, Hf 41%, S 16%"}, {"frequency_cm-1": 32, "symmetry": "B3u (∥ a)", "relative_intensity": 0, "raman_active": false, "kinetic_energy": "Pb 95%"}, {"frequency_cm-1": 35, "symmetry": "Ag", "relative_intensity": null, "raman_active": true, "kinetic_energy": "Pb 91%"}, {"frequency_cm-1": 38, "symmetry": "B1g", "relative_intensity": null, "raman_active": true, "kinetic_energy": "Pb 87%"}, {"frequency_cm-1": 39, "symmetry": "B2g", "relative_intensity": null, "raman_active": true, "kinetic_energy": "Pb 87%"}, {"frequency_cm-1": 40, "symmetry": "B3g", "relative_intensity": null, "raman_active": true, "kinetic_energy": "Pb 86%"}, {"frequency_cm-1": 47, "symmetry": "Ag", "relative_intensity": null, "raman_active": true, "kinetic_energy": "Pb 78%"}, {"frequency_cm-1": 47, "symmetry": "B1u (∥ c)", "relative_intensity": 4, "raman_active": false, "kinetic_energy": "Pb 51%, Hf 35%"}, {"frequency_cm-1": 51, "symmetry": "Au", "relative_intensity": null, "raman_active": false, "kinetic_energy": "Pb 48%, Hf 46%"}, {"frequency_cm-1": 51, "symmetry": "B2u (∥ b)", "relative_intensity": 0, "raman_active": false, "kinetic_energy": "Pb 49%, Hf 45%"}, {"frequency_cm-1": 57, "symmetry": "B2g", "relative_intensity": null, "raman_active": true, "kinetic_energy": "Hf 71%, S 20%"}, {"frequency_cm-1": 58, "symmetry": "B3u (∥ a)", "relative_intensity": 2, "raman_active": false, "kinetic_energy": "Hf 71%, S 23%"}, {"frequency_cm-1": 59, "symmetry": "B1g", "relative_intensity": null, "raman_active": true, "kinetic_energy": "Hf 88%"}, {"frequency_cm-1": 60, "symmetry": "B3g", "relative_intensity": null, "raman_active": true, "kinetic_energy": "Hf 87%"}, {"frequency_cm-1": 61, "symmetry": "Ag", "relative_intensity": null, "raman_active": true, "kinetic_energy": "Hf 71%, S 17%"}, {"frequency_cm-1": 71, "symmetry": "B2g", "relative_intensity": null, "raman_active": true, "kinetic_energy": "Pb 83%"}, {"frequency_cm-1": 87, "symmetry": "B3u (∥ a)", "relative_intensity": 1, "raman_active": false, "kinetic_energy": "Pb 45%, Hf 38%, S 17%"}, {"frequency_cm-1": 92, "symmetry": "B1u (∥ c)", "relative_intensity": 2, "raman_active": false, "kinetic_energy": "Pb 51%, Hf 29%, S 20%"}, {"frequency_cm-1": 123, "symmetry": "Ag", "relative_intensity": null, "raman_active": true, "kinetic_energy": "Hf 74%, S 17%"}, {"frequency_cm-1": 124, "symmetry": "B2g", "relative_intensity": null, "raman_active": true, "kinetic_energy": "Hf 76%, S 17%"}, {"frequency_cm-1": 152, "symmetry": "B2u (∥ b)", "relative_intensity": 100, "raman_active": false, "kinetic_energy": "S 79%, Hf 17%", "motion": "stretches Hf–S"}, {"frequency_cm-1": 155, "symmetry": "Au", "relative_intensity": null, "raman_active": false, "kinetic_energy": "S 82%, Hf 16%", "motion": "stretches Hf–S"}, {"frequency_cm-1": 173, "symmetry": "B3u (∥ a)", "relative_intensity": 4, "raman_active": false, "kinetic_energy": "S 90%"}, {"frequency_cm-1": 175, "symmetry": "B1u (∥ c)", "relative_intensity": 10, "raman_active": false, "kinetic_energy": "S 84%"}, {"frequency_cm-1": 185, "symmetry": "Ag", "relative_intensity": null, "raman_active": true, "kinetic_energy": "S 92%"}, {"frequency_cm-1": 191, "symmetry": "B1g", "relative_intensity": null, "raman_active": true, "kinetic_energy": "S 92%", "motion": "stretches Hf–S"}, {"frequency_cm-1": 192, "symmetry": "B2g", "relative_intensity": null, "raman_active": true, "kinetic_energy": "S 92%"}, {"frequency_cm-1": 196, "symmetry": "B3g", "relative_intensity": null, "raman_active": true, "kinetic_energy": "S 93%", "motion": "stretches Hf–S"}, {"frequency_cm-1": 208, "symmetry": "B2u (∥ b)", "relative_intensity": 0, "raman_active": false, "kinetic_energy": "S 96%"}, {"frequency_cm-1": 209, "symmetry": "B1g", "relative_intensity": null, "raman_active": true, "kinetic_energy": "S 97%"}, {"frequency_cm-1": 211, "symmetry": "Au", "relative_intensity": null, "raman_active": false, "kinetic_energy": "S 96%"}, {"frequency_cm-1": 212, "symmetry": "B3g", "relative_intensity": null, "raman_active": true, "kinetic_energy": "S 96%"}, {"frequency_cm-1": 212, "symmetry": "B3u (∥ a)", "relative_intensity": 54, "raman_active": false, "kinetic_energy": "S 83%"}, {"frequency_cm-1": 218, "symmetry": "B1u (∥ c)", "relative_intensity": 8, "raman_active": false, "kinetic_energy": "S 87%", "motion": "stretches Hf–S"}, {"frequency_cm-1": 231, "symmetry": "Ag", "relative_intensity": null, "raman_active": true, "kinetic_energy": "S 93%"}, {"frequency_cm-1": 241, "symmetry": "B2u (∥ b)", "relative_intensity": 3, "raman_active": false, "kinetic_energy": "S 100%", "motion": "stretches Hf–S"}, {"frequency_cm-1": 242, "symmetry": "Au", "relative_intensity": null, "raman_active": false, "kinetic_energy": "S 100%", "motion": "stretches Hf–S"}, {"frequency_cm-1": 243, "symmetry": "B2g", "relative_intensity": null, "raman_active": true, "kinetic_energy": "S 89%"}, {"frequency_cm-1": 250, "symmetry": "B1g", "relative_intensity": null, "raman_active": true, "kinetic_energy": "S 100%", "motion": "stretches Hf–S"}, {"frequency_cm-1": 250, "symmetry": "B3g", "relative_intensity": null, "raman_active": true, "kinetic_energy": "S 100%", "motion": "stretches Hf–S"}, {"frequency_cm-1": 256, "symmetry": "Ag", "relative_intensity": null, "raman_active": true, "kinetic_energy": "S 84%, Hf 16%", "motion": "stretches Hf–S"}, {"frequency_cm-1": 258, "symmetry": "B2g", "relative_intensity": null, "raman_active": true, "kinetic_energy": "S 89%", "motion": "stretches Hf–S"}, {"frequency_cm-1": 259, "symmetry": "B3u (∥ a)", "relative_intensity": 7, "raman_active": false, "kinetic_energy": "S 89%", "motion": "stretches Hf–S"}, {"frequency_cm-1": 267, "symmetry": "B1u (∥ c)", "relative_intensity": 13, "raman_active": false, "kinetic_energy": "S 73%, Hf 27%", "motion": "stretches Hf–S"}, {"frequency_cm-1": 274, "symmetry": "B3u (∥ a)", "relative_intensity": 0, "raman_active": false, "kinetic_energy": "S 98%", "motion": "stretches Hf–S"}, {"frequency_cm-1": 277, "symmetry": "B1u (∥ c)", "relative_intensity": 10, "raman_active": false, "kinetic_energy": "S 88%"}, {"frequency_cm-1": 285, "symmetry": "Ag", "relative_intensity": null, "raman_active": true, "kinetic_energy": "S 91%", "motion": "stretches Hf–S"}, {"frequency_cm-1": 290, "symmetry": "B1u (∥ c)", "relative_intensity": 3, "raman_active": false, "kinetic_energy": "S 98%", "motion": "stretches Hf–S"}, {"frequency_cm-1": 298, "symmetry": "Ag", "relative_intensity": null, "raman_active": true, "kinetic_energy": "S 95%", "motion": "stretches Hf–S"}, {"frequency_cm-1": 298, "symmetry": "B2g", "relative_intensity": null, "raman_active": true, "kinetic_energy": "S 93%", "motion": "stretches Hf–S"}, {"frequency_cm-1": 311, "symmetry": "B2g", "relative_intensity": null, "raman_active": true, "kinetic_energy": "S 93%", "motion": "stretches Hf–S"}, {"frequency_cm-1": 312, "symmetry": "B3u (∥ a)", "relative_intensity": 0, "raman_active": false, "kinetic_energy": "S 79%, Hf 20%", "motion": "stretches Hf–S"}, {"frequency_cm-1": 331, "symmetry": "B1u (∥ c)", "relative_intensity": 0, "raman_active": false, "kinetic_energy": "S 99%", "motion": "stretches Hf–S"}, {"frequency_cm-1": 331, "symmetry": "B2g", "relative_intensity": null, "raman_active": true, "kinetic_energy": "S 96%", "motion": "stretches Hf–S"}, {"frequency_cm-1": 332, "symmetry": "Ag", "relative_intensity": null, "raman_active": true, "kinetic_energy": "S 99%", "motion": "stretches Hf–S"}, {"frequency_cm-1": 333, "symmetry": "B3u (∥ a)", "relative_intensity": 0, "raman_active": false, "kinetic_energy": "S 99%", "motion": "stretches Hf–S"}]}, "structure": {"cell": {"a": 9.181, "b": 3.765, "c": 14.055}, "sites": [["Pb", "4c", 0.0249, 0.25, 0.1734], ["Hf", "4c", 0.1644, 0.25, 0.5492], ["S", "4c", 0.0107, 0.25, 0.3961], ["S", "4c", 0.1725, 0.25, 0.9911], ["S", "4c", 0.2696, 0.25, 0.7131]], "relaxed_in": "r²SCAN", "starting_structure": "a measured one from the Crystallography Open Database"}, "ground_state": {"method": "r²SCAN", "program": "dft", "energy_above_hull_meV_per_atom": 0, "magnetic_order": "none"}, "notes_on_the_results": {"notes": ["The Born charges, as means over directions and each element's atoms, are 3.22 for Pb, 4.83 for Hf and −2.68 for S. A line's dipole needn't follow from the mean Born charges, since their principal values run from 2.54 to 6.60 for Hf and from −3.86 to −1.75 for S.", "The remaining notes are on the crystal's structure and ground state.", "Spin–orbit coupling narrows the gap in r²SCAN little, if at all. In our tests on such compounds of Pb, Bi or Po, that gap was typically 20 to 30% narrower than HSE06's, which may itself be too wide."]}, "run_times": {"this_property": ["r²SCAN DFPT Γ-point phonons, permittivity and Born charges with their ground state (20 atoms, 36 k-points, further k-points of its own for the field's response): 1.7 min on 16 vCPUs (AMD EPYC)."]}}